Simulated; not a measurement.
{"formula": "BaCuInS3", "space_group": "Cmcm", "property": "orbital make-up of the electronic states", "method": {"name": "r²SCAN, with Löwdin's projections of the states", "program": "our DFT code", "known_error": "In our tests on 61 crystals, our DFT code and VASP agreed within 0.05 eV on a centre and 1 point on a share nine times in ten, but another choice of orbitals often changes a share by 10 to 60% of itself, and typically moves a centre by 0.1 eV, or by 0.3 for an early metal's d and 0.7 for a metal's p."}, "notes": ["Our DFT code projects the states on free atoms' orbitals, made orthogonal by Löwdin's method, and our own script averages over energy, so counts and shares are approximate.", "A shell's centre is the mean energy of the middle 80% of its filled states, over all its element's atoms, and its marks are the means around their 10% and 90% points. Its count includes its share of the bonds, so a formally empty shell has one too.", "Energies are from the valence-band top, and states are counted down to −12 eV, or −17 for Ba 5p, In 5s, In 5p and S 3p. A shell may have gaps between its marks, so its centre is a mean and needn't be a level. Weight in a distant band can pull a mark far out, and the centre too.", "The shares of the highest filled and the lowest empty state are means over any states that are degenerate with them. Those within 0.3 eV can differ, since a flatter band nearby can outweigh that state.", "The rest of the states lies in shells that aren't named, such as most elements' outer s, or in no orbital, as between the atoms. Most metals' empty p shells aren't projected on, so their neighbours' counts and shares take in part of that weight.", "The empty d shell of Ba is projected on for the shares, and not for the counts.", "The d shell of Ba is wide enough to take in part of the neighbours' states, so its weight in the filled states can be too high.", "These states are calculated without spin–orbit coupling, which would split Ba 5p and In 5p.", "The remaining notes are on the crystal's structure and ground state.", "r²SCAN puts Cu's and Ag's filled d levels too high, so such a compound's gap is typically 0.6 to 1.1 eV too narrow, and can close."], "values": {"filled_shells": {"Ba 5p": {"electrons_per_atom": 6.0, "centre_eV": -13.02, "lower_mark_eV": -13.9, "upper_mark_eV": -12.1}, "Cu 3d": {"electrons_per_atom": 9.8, "centre_eV": -1.47, "lower_mark_eV": -3.3, "upper_mark_eV": -0.4}, "In 5s": {"electrons_per_atom": 0.9, "centre_eV": -6.76, "lower_mark_eV": -13.3, "upper_mark_eV": -3.8}, "In 5p": {"electrons_per_atom": 1.6, "centre_eV": null, "lower_mark_eV": null, "upper_mark_eV": -2.7}, "S 3p": {"electrons_per_atom": 5.0, "centre_eV": -3.01, "lower_mark_eV": -5.2, "upper_mark_eV": -0.7}}, "shares_within_0.3_eV_of_the_valence_band_top_percent": {"Cu 3d": 51, "S 3p": 43, "Ba 5d": 3, "the rest": 3}, "shares_within_0.3_eV_of_the_conduction_band_bottom_percent": {"In 5s": 42, "S 3p": 25, "Ba 5d": 10, "Cu 3d": 2, "the rest": 20}, "shares_of_the_highest_filled_state_percent": {"S 3p": 48, "Cu 3d": 47, "Ba 5d": 3, "In 5p": 1, "the rest": 1}, "shares_of_the_lowest_empty_state_percent": {"In 5s": 43, "S 3p": 19, "Ba 5d": 9, "Cu 3d": 1, "the rest": 27}}, "structure": {"cell": {"a": 3.962, "b": 13.2, "c": 10.195}, "sites": [["Ba", "4c", 0, 0.2548, 0.25], ["Cu", "4c", 0, 0.5375, 0.25], ["In", "4a", 0, 0, 0], ["S", "4c", 0, 0.9388, 0.25], ["S", "8f", 0, 0.3712, 0.5538]], "relaxed_in": "r²SCAN", "starting_structure": "a calculated one from the Alexandria database"}, "ground_state": {"method": "r²SCAN", "program": "our DFT code", "energy_above_hull_meV_per_atom": 46, "magnetic_order": "none"}, "notes_on_the_results": {"notes": ["Part of In 5p lies far down, among the s bands, which pull its lower mark down to −13.7 eV, and can pull its centre too, which comes out at −7.00 eV, so neither is given as a value.", "The highest energy at which Ba 5p holds most of the states is −12.62 eV, with no empty range between that and the next filled states."]}, "run_times": {"this_property": ["Our DFT code, r²SCAN single point with density of states, 2 runs (12 atoms, 192 k-points, 1,350-point k-mesh for the density of states): 31 to 33 s each on 16 vCPUs (AMD EPYC).", "Of these, the runs added for the analysis of the shells (methods run: r²SCAN) used 8.8 vCPU-minutes.", "Of these, the runs added for the analysis of the band edges (methods run: r²SCAN) used 8.3 vCPU-minutes.", "A calculation may also rest on runs that weren't added for it."]}}